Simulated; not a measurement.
{"formula": "FeV(PO4)2F2", "space_group": "P-1", "property": "electric field gradients and quadrupole couplings", "method": {"name": "r²SCAN+U (U = 2.5 eV on Fe and 1 eV on V)", "program": "dft", "known_error": "In our tests on 74 crystals, none a known magnet or with a U, 83 quadrupole couplings lay typically 10% from the measured ones, but small ones can be far off, and in four salts with nearly degenerate d orbitals Fe's Mössbauer splittings were mostly 1.6 to 3 times too large."}, "notes": ["The gradients are for atoms at rest. Vzz is the tensor's principal value of largest size. A coupling is the size of eQVzz/h, for the isotope's tabulated quadrupole moment Q (Stone, IAEA, INDC(NDS)-0833, 2021). A site's number counts its element's sites in the structure's order.", "The gradients are those of the magnetic state, whose order, uneven filling of the orbitals or slight distortion can give a site a gradient or an asymmetry that the structure's symmetry forbids. Where it makes a site's atoms differ, the largest is given. An NQR line leaves out the hyperfine field of that order, which would split it.", "The remaining notes are on the crystal's structure and ground state.", "In our tests on oxides, the gap in r²SCAN with a U missed measured ones by 0.5 eV on average, and was about as often too wide as too narrow.", "r²SCAN+U can choose the wrong magnetic order, or give one to a crystal that really has none."], "caution": "The crystal's structure or ground state is in some doubt; see the notes after the results.", "values": {"sites": {"Fe": {"Vzz_1e21_V_per_m2": 9.84, "asymmetry": 0.19}, "V": {"Vzz_1e21_V_per_m2": 6.85, "asymmetry": 0.24, "Vzz_axis": "towards a neighbouring F", "isotope": "51V", "quadrupole_coupling_size_MHz": 8.61, "highest_NQR_line_MHz": 1.83}, "P": {"Vzz_1e21_V_per_m2": -3.75, "asymmetry": 0.66}, "O1": {"Vzz_1e21_V_per_m2": 9.16, "asymmetry": 0.18, "isotope": "17O", "quadrupole_coupling_size_MHz": 5.67, "highest_NQR_line_MHz": 1.69}, "O2": {"Vzz_1e21_V_per_m2": 9.15, "asymmetry": 0.3, "isotope": "17O", "quadrupole_coupling_size_MHz": 5.66, "highest_NQR_line_MHz": 1.67}, "O3": {"Vzz_1e21_V_per_m2": 8.92, "asymmetry": 0.33, "isotope": "17O", "quadrupole_coupling_size_MHz": 5.52, "highest_NQR_line_MHz": 1.62}, "O4": {"Vzz_1e21_V_per_m2": 9.34, "asymmetry": 0.23, "isotope": "17O", "quadrupole_coupling_size_MHz": 5.78, "highest_NQR_line_MHz": 1.72}, "F": {"Vzz_1e21_V_per_m2": 11.4, "asymmetry": 0.26}}}, "structure": {"cell": {"a": 5.028, "b": 5.189, "c": 7.253, "alpha": 109.95, "beta": 107.28, "gamma": 93.64}, "sites": [["Fe", "1a", 0, 0, 0], ["V", "1h", 0.5, 0.5, 0.5], ["P", "2i", 0.0827, 0.3745, 0.746], ["O", "2i", 0.1458, 0.1431, 0.824], ["O", "2i", 0.1624, 0.664, 0.9136], ["O", "2i", 0.2389, 0.6834, 0.3847], ["O", "2i", 0.2453, 0.3637, 0.5914], ["F", "2i", 0.3639, 0.1929, 0.2497]], "relaxed_in": "r²SCAN+U (U = 2.5 eV on Fe and 1 eV on V)", "starting_structure": "a calculated one from the Materials Project"}, "ground_state": {"method": "r²SCAN+U", "program": "dft", "energy_above_hull_meV_per_atom": 46, "magnetic_order": "antiferromagnetic"}, "notes_on_the_results": {"notes": ["By Löwdin's projections, V's d orbitals hold 2.99 electrons, and dxy + dx²−y² − (dxz + dyz)/2 − dz² is +0.15, with z along the axis of Vzz. These counts move charge from anions to cations, so they compare only between sites with like neighbours, and to about 0.03 electron. A positive imbalance makes Vzz more positive, but uneven p orbitals, which aren't counted, often outweigh it.", "The remaining notes are on the crystal's structure and ground state.", "Started from a learned potential's guess instead, DFT relaxes the crystal into another form, with space group P-1 and 11.62 Å³ per atom, which is 5 meV per atom lower."]}, "run_times": {"this_property": ["r²SCAN+U single point with electric field gradients (28 atoms, 140 k-points, spin-polarised): 36 s on 16 vCPUs (AMD EPYC).", "r²SCAN+U single point (28 atoms, 140 k-points, spin-polarised): 51 s on 16 vCPUs (AMD EPYC).", "Together these used 23 vCPU-minutes."]}}